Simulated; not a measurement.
{"material": "amorphous Al₃₂Ge₇Te₆₁ oxide", "nominal_atomic_percent": {"Al": 11.27, "Ge": 2.46, "O": 64.79, "Te": 21.48}, "how_its_cells_were_made": "The learned potential PET-MAD-S 1.6 cooled 6 melts of about 100 atoms (starting temperature 3100 to 3400 K) at 69 to 75 K/ps, with its pressure corrected to DFT's, to 45% of their starting temperature, and then to 300 K in a few ps. VASP, in r²SCAN+rVV10 without spin, then relaxed each glass's atoms and volume at 0 K. Springs kept the hot anions from pairing. So fast a quench leaves more disorder than a real glass has, and the composition may really crystallise or unmix.", "cell": "Number 3 of 6. One cell's values scatter about the glass's.", "atoms_in_the_cell": {"Al": 12, "Ge": 2, "O": 66, "Te": 22}, "structure": {"method": "A learned potential's quench, last relaxed in r²SCAN+rVV10 by our DFT code.", "cubic_cell_side_angstrom": 11.562, "positions_angstrom": {"Al": [[9.47, 5.09, 0.43], [3.28, 11.04, 1.78], [4.81, 8.84, 8.21], [10.81, 1.45, 1.66], [5.82, 0.3, 8.9], [10.47, 7.78, 10.19], [10.24, 10.81, 5.28], [3.67, 1.43, 11.02], [7.54, 7.36, 8.66], [6.3, 8.98, 10.9], [5.88, 2.64, 4.02], [0.64, 2.85, 7.81]], "Ge": [[3.0, 7.61, 6.0], [10.57, 2.39, 10.38]], "O": [[2.69, 9.34, 1.72], [9.83, 1.78, 8.81], [10.51, 0.99, 11.44], [5.0, 1.31, 4.68], [9.17, 7.57, 9.08], [6.35, 8.59, 9.14], [8.43, 4.55, 7.38], [10.93, 6.65, 3.95], [2.83, 5.47, 3.69], [5.02, 11.36, 1.69], [4.39, 8.52, 6.52], [9.62, 10.99, 7.01], [0.46, 11.36, 9.45], [1.26, 7.14, 1.96], [5.21, 0.74, 10.47], [1.75, 9.9, 7.42], [8.78, 6.14, 1.97], [1.48, 7.41, 6.86], [5.08, 5.62, 11.29], [4.27, 2.97, 0.08], [5.66, 2.75, 2.3], [5.05, 4.08, 4.7], [3.68, 5.97, 6.21], [0.93, 1.2, 7.31], [7.63, 11.44, 2.34], [2.92, 2.85, 2.6], [9.18, 9.98, 4.05], [7.45, 7.24, 6.87], [0.36, 3.09, 9.53], [10.79, 8.93, 5.68], [8.52, 5.56, 4.93], [11.02, 3.75, 6.85], [3.13, 0.31, 6.36], [6.04, 6.71, 4.62], [0.38, 2.7, 0.92], [10.32, 6.6, 11.44], [10.73, 9.36, 10.97], [7.54, 2.77, 4.52], [7.0, 10.48, 11.44], [5.59, 1.3, 7.41], [3.6, 7.85, 9.01], [7.33, 7.79, 0.08], [4.82, 10.57, 8.28], [4.61, 8.87, 11.34], [7.3, 8.3, 2.74], [6.72, 5.87, 9.03], [4.59, 4.24, 8.87], [2.05, 9.57, 10.42], [4.68, 8.91, 3.47], [2.89, 2.13, 9.6], [2.55, 11.48, 3.3], [2.12, 3.85, 7.72], [7.58, 0.1, 8.86], [7.64, 5.15, 0.1], [0.24, 1.71, 3.22], [9.61, 3.71, 10.93], [0.4, 11.09, 4.95], [9.35, 2.31, 2.32], [10.94, 5.12, 1.67], [2.31, 4.67, 0.89], [2.35, 8.14, 4.43], [10.46, 6.56, 6.63], [2.69, 0.34, 0.37], [10.53, 11.26, 2.06], [9.55, 0.96, 4.93], [0.41, 7.51, 9.25]], "Te": [[9.03, 10.16, 2.18], [1.16, 3.89, 2.16], [7.0, 6.51, 1.4], [0.53, 10.66, 11.2], [9.65, 7.44, 5.09], [0.25, 8.63, 7.65], [6.49, 0.48, 0.8], [4.98, 0.09, 6.09], [3.05, 8.0, 10.78], [8.67, 0.95, 7.59], [1.49, 0.93, 4.42], [10.13, 5.09, 7.86], [2.11, 0.04, 8.21], [2.81, 4.03, 9.47], [7.02, 5.57, 6.04], [6.14, 4.55, 10.19], [6.3, 8.57, 4.32], [3.26, 4.44, 5.15], [4.22, 3.96, 1.67], [10.91, 7.03, 1.96], [3.04, 7.75, 2.69], [9.39, 2.66, 4.17]]}}, "density": {"method": "The volume that VASP's r²SCAN+rVV10 gave after the learned potential's quench.", "known_error": "It was 4% from the measured density (root mean square) in 45 oxide glasses and dense films.", "g_per_cm3": 4.65}, "thermal_conductivity": {"method": "Calculated by the harmonic theory of Allen and Feldman, in r²SCAN+rVV10 without spin, by our plane-wave PAW DFT code. That relaxed the cell's atoms again at its volume, to 0.003 eV/Å, and found its force constants by perturbation theory, at 500 eV and Γ. They were interpolated to 4×4×4 wavevectors, with the long-ranged forces of the Born charges. A mode's diffusivity sums its couplings to the others by the heat flux, and we gave that sum's delta function a Gaussian's standard deviation of 1 meV, which is four spacings of the lower half of the modes. The modes have Bose–Einstein statistics, and the structure is frozen at every temperature. Anharmonicity, the long free paths of sound waves, any electrons' heat and a film's interfaces are left out.", "known_error": "It usually reads low, and it failed its check on films. For about 55 bulk oxide glasses at room temperature, it gave a median 0.8 of the measured value, and 0.65 to 1.1 for eight in ten. About a quarter of those were measured as diffusivities, which we multiplied by our own heat capacities. For 19 oxide and nitride films the median was 0.8 too, but that range was 0.5 to 1.6, and it predicted the changes between one laboratory's films no better than assuming none. In–Zn and In–Ga–Zn oxides read 0.45 to 0.75, and no oxide of Hf or Zr could be checked. Other temperatures are nearly unchecked, and the cold values can be much lower still, as Si₃N₄'s was at 100 K.", "at_300_k_w_per_m_k": 0.569, "along_x_y_and_z_at_300_k_w_per_m_k": [0.627, 0.509, 0.57], "by_temperature_w_per_m_k": {"100 K": 0.331, "150 K": 0.427, "200 K": 0.49, "250 K": 0.535, "300 K": 0.569, "400 K": 0.612, "500 K": 0.637, "600 K": 0.653}}, "dielectric_response": {"method": "Perturbation theory in r²SCAN+rVV10 by our DFT code, on a shifted 2×2×2 mesh, with the ions' part from the harmonic modes at Γ. One soft mode can dominate that part in a cell.", "known_error": "These weren't themselves checked against measurements. In 356 oxide cells both constants were a median 2% above those of a method in VASP, whose static constant erred by about 25% against measured oxides. That one was 1.6 to 1.8 times too high for five of nine films with much La or Zr, and only 0.4 to 0.6 of the four highest measured constants, those of Nb₂O₅, SrTa₂O₆, LaLuO₃ and a bismuth borate.", "electronic_dielectric_constant": 3.68, "static_dielectric_constant": 12.1, "mean_born_charges_e": {"Al": 3.01, "Ge": 3.79, "O": -1.97, "Te": 3.93}}, "run_times": ["r²SCAN+rVV10 relaxation, perturbation theory with a field and Allen–Feldman sums in our DFT code (102 atoms): 692 s on 16 vCPUs (AMD EPYC)."]}